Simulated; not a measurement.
{"formula": "Fe2TaS3", "space_group": "P2_1/m", "property": "band gap", "method": {"name": "HSE06, without phonons or spin–orbit coupling", "program": "dft", "known_error": "In our tests HSE06 left no gap in two magnets that are measured to have one of about 1 eV or more."}, "notes": ["The calculation keeps the crystal's symmetry, so it could miss a gap that needs orbitals or charges to order, or atoms to pair.", "Spin–orbit coupling, which is left out, can open a gap in a partly filled 4d or 5d shell.", "The remaining notes are on the crystal's structure and ground state.", "Without a U, r²SCAN+rVV10 can turn an insulating sulfide or selenide with moments into a metal, as r²SCAN did GaV₄S₈ in our tests, though most such metals had no gap in HSE06 either.", "r²SCAN+rVV10 can give a metal moments that are too large, or that the real one lacks, and can choose the wrong order.", "r²SCAN puts the magnetic metals Cr, Fe and Co too low in energy beside many of their compounds, so this crystal's energy above the hull may be too high."], "caution": "Some of these results are doubtful; see the notes after them.", "structure": {"cell": {"a": 6.927, "b": 3.376, "c": 9.422, "beta": 99.92}, "sites": [["Fe", "2e", 0.0548, 0.25, 0.4271], ["Fe", "2e", 0.5964, 0.25, 0.0838], ["Ta", "2e", 0.2545, 0.25, 0.7124], ["S", "2e", 0.5877, 0.25, 0.8336], ["S", "2e", 0.7149, 0.25, 0.4849], ["S", "2e", 0.9299, 0.25, 0.176]], "relaxed_in": "r²SCAN+rVV10", "starting_structure": "a guess, made by putting other elements into a known structure and scaling its cell"}, "values": {"band_gap_eV": 0.0}, "ground_state": {"method": "r²SCAN+rVV10", "program": "dft", "energy_above_hull_meV_per_atom": 158, "band_gap_eV": 0.0, "band_gap_with_spin_orbit_eV": 0.0, "magnetic_order": "ferrimagnetic", "kind_of_order_is_decided_in_this_method": false}, "notes_on_the_results": {"notes": ["The valence and conduction bands overlap, by at least 0.20 eV.", "It isn't counted as a half-metal in HSE06: the majority spin has a gap of 0.62 eV, but the Fermi level lies at or beyond its upper edge.", "HSE06's state is the lower of two that were found with the d or f orbitals filled differently, by 3 meV per atom.", "The remaining notes are on the crystal's structure and ground state.", "The magnetic order is undecided, since the lowest states are too close to rank with confidence."]}, "run_times": {"this_property": ["HSE06 single point with band energies, 2 runs (12 atoms, 72 k-points, bands at 7 k-points, spin-polarised): 90 s to 2.2 min each on 16 vCPUs (AMD EPYC).", "PBEsol+U single point, 7 runs (12 atoms, 18 k-points, spin-polarised): 11 to 32 s each on 4 vCPUs (AMD EPYC), summing to 2.1 min.", "PBEsol+U search for the lowest filling of the orbitals (12 atoms, 18 k-points, spin-polarised, light settings): 3.9 min on 4 vCPUs (AMD EPYC).", "Together these used 83 vCPU-minutes."]}}